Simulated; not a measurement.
{"formula": "RbCdFe2Br8", "space_group": "C2/m", "property": "band gap", "method": {"name": "HSE06, without phonons or spin–orbit coupling", "program": "dft", "known_error": "In our tests on 44 magnetic insulators of 3d metals, HSE06 missed the measured gap, mostly an edge of absorption, by 0.7 eV on average, and was usually too wide."}, "notes": ["The least direct gap is taken within one spin.", "HSE06 can hold up moments and open a false gap in a compound that is really a metal, as many with one d electron or a mixed valence are.", "Coordinates of k are in the reciprocal axes of the conventional cell.", "The remaining notes are on the crystal's structure and ground state.", "r²SCAN+U+rVV10 can choose the wrong magnetic order, or give one to a crystal that really has none."], "caution": "Some of these results are doubtful; see the notes after them.", "structure": {"cell": {"a": 10.877, "b": 7.553, "c": 9.698, "beta": 100.12}, "sites": [["Rb", "2a", 0, 0, 0], ["Cd", "2c", 0, 0, 0.5], ["Fe", "4i", 0.3949, 0, 0.7184], ["Br", "4i", 0.2519, 0, 0.4985], ["Br", "4i", 0.3163, 0, 0.9302], ["Br", "8j", 0.0359, 0.2505, 0.7133]], "relaxed_in": "r²SCAN+U+rVV10 (U = 2.5 eV on Fe)", "starting_structure": "a calculated one from the Alexandria database"}, "values": {"band_gap_eV": 0.67, "gap_type": "indirect, but nearly direct", "valence_top_at": "zone-boundary point k = (0.5, 0.5, −0.5)", "conduction_bottom_at": "zone-boundary point k = (1, 0, −0.5)", "least_direct_gap_eV": 0.69, "least_direct_gap_at": "zone-boundary point k = (0.5, 0.5, −0.5)", "sizes_of_the_largest_moments_within_atomic_spheres_μB": {"Fe": 3.95, "Br": 0.16}}, "ground_state": {"method": "r²SCAN+U+rVV10", "program": "dft", "energy_above_hull_meV_per_atom": 94, "band_gap_eV": 0.0, "magnetic_order": "ferromagnetic", "kind_of_order_is_decided_in_this_method": false}, "notes_on_the_results": {"notes": ["Both edges belong to the minority spin.", "HSE06's state is the lower of two that were found with the d or f orbitals filled differently, by 11 meV per atom.", "The structure was relaxed as a metal's, since r²SCAN+U+rVV10 leaves it no gap.", "The remaining notes are on the crystal's structure and ground state.", "The magnetic order is undecided, since the lowest states are too close to rank with confidence.", "The ground state's Fermi level lies about 0.2 eV above a gap of about 0.7 eV, with 1 electron between them for every 12 atoms, and about 0.2 eV below a gap of about 1.3 eV, with 1 hole between them for every 12 atoms.", "The crystal comes out as a metal with its U, which suits insulators: a U favours moments, and an order of charges or orbitals that would open a gap can be missed."]}, "run_times": {"this_property": ["HSE06 single point with band energies, 3 runs (12 atoms, 48 k-points, bands at 7 k-points, spin-polarised): 88 s to 2.5 min each on 32 vCPUs (Intel Xeon), summing to 6.5 min.", "PBEsol+U single point, 2 runs (12 atoms, 9 k-points, spin-polarised): 17 to 20 s each on 4 vCPUs (Intel Xeon).", "PBEsol+U search for the lowest filling of the orbitals (12 atoms, 9 k-points, spin-polarised, light settings): 4.0 min on 4 vCPUs (Intel Xeon).", "Together these used 3.8 vCPU-hours."]}}